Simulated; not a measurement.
{"formula": "SrCaMgSbAs", "space_group": "Cmc2_1", "property": "point defect", "of": {"defect": "Al on Mg's site"}, "method": {"name": "HSE06 supercell at one k-point, with the atoms held where r²SCAN+rVV10 left them after a search in PBEsol, and corrected for its size", "program": "VASP 6.6.1, with our DFT code for the band gap and the permittivities, and pydefect 0.10.1 for the correction"}, "notes": ["Charges from +1 to −1 were calculated, in a supercell of 50 atoms whose images lie 11.7 Å apart. There, at one mean-value k-point, away from Γ, VASP relaxed ten defect structures with PBEsol, and then, with r²SCAN+rVV10, the best at each charge that the defect held. A relaxation stops, often at its first step in the second functional, once it is predicted to gain under 4 meV more in the first or 8 meV in the second, and that gain is counted. One that runs out of steps may have up to 50 meV left. The size correction (after Kumagai and Oba) uses a static permittivity of 13.5 to 15.1 by axis.", "Only the nearest neighbours are listed, so longer bonds may be left out.", "A shallow level's depth isn't the hybrid's own, since the model takes its mass and permittivity from the study in r²SCAN.", "The remaining notes are on the crystal's structure and ground state.", "The gap in r²SCAN+rVV10 is typically 20 to 30% too narrow, by our tests.", "With spin–orbit coupling a gap in r²SCAN+rVV10 is usually too narrow, so it needn't be nearer the real one than the gap without."], "caution": "Some of these results are doubtful; see the notes after them.", "values": {"host_band_gap_eV": 1.56, "stable_charges": [1, 0], "transition_levels": [{"charges": "+1/0", "above_valence_band_eV": 1.54, "below_conduction_band_eV": 0.02, "kind": "shallow donor"}]}, "structure": {"cell": {"a": 4.494, "b": 17.094, "c": 7.605}, "sites": [["Sr", "4a", 0, 0.2106, 0], ["Ca", "4a", 0, 0.0344, 0.3557], ["Mg", "4a", 0, 0.4036, 0.1879], ["Sb", "4a", 0, 0.4348, 0.5639], ["As", "4a", 0, 0.1676, 0.5975]], "relaxed_in": "r²SCAN+rVV10", "starting_structure": "a calculated one from the Open Quantum Materials Database"}, "ground_state": {"method": "r²SCAN+rVV10", "program": "our DFT code", "energy_above_hull_meV_per_atom": 0, "magnetic_order": "none"}, "notes_on_the_results": {"notes": ["VASP then ran HSE06 on two of the defect's structures and on the perfect cell, with the atoms held. Those are the states that were stable in r²SCAN or might become so, and the hybrid hasn't tested any other charge. The valence-band top is the perfect cell's highest level, moved by r²SCAN's step from its k-point to the true top, and the gap of 1.6 eV is HSE06's by our DFT code. These values leave out spin–orbit coupling, which narrows the ground state's gap by 0.14 eV.", "As the Fermi level rises through the gap, the defect's charge goes from +1 to 0. (+1/0) is shallow: no deeper state of its electron was found, and a hydrogen-like model with a calculated band mass of 0.33 free-electron masses binds it by roughly 0.022 eV. No negative state was found to be stable in the gap.", "Counting from the valence-band top, the study from r²SCAN+rVV10's energies, in the same gap, has (+1/0) shallow, about 0.022 eV from the conduction-band bottom by a hydrogen-like model.", "At a charge of +1, it has 2 As at 2.52 Å and 2 Sb at 2.80 Å, where Mg had 2 As at 2.65 Å and 2 Sb at 2.91 Å.", "At a charge of −1 the extra electrons spread widely from each of the search's usual starting structures that settled in PBEsol, whose conduction band lies too low. So four distorted starting structures were relaxed again at a k-point where that band lies 0.13 eV higher. The lowest structure that kept those electrons localised gave no such state back at the usual k-point, with its atoms held. A DX centre isn't ruled out."], "on_the_method": {"known_error": "Twenty donors' levels were 0.13 eV from measured ones on average, but the eight deeper than 0.1 eV were 0.3 off and the worst 1.2."}}, "run_times": {"this_property": ["Our DFT code, r²SCAN single point, 2 runs (10 atoms): 16 s (45 k-points) and 40 s (160 k-points) on 4 vCPUs (Intel Xeon).", "Our DFT code, r²SCAN single point with band energies, 2 runs (10 atoms, 45 k-points): 20 s (bands at 8 k-points) and 54 s (bands at 62 k-points) on 4 vCPUs (Intel Xeon).", "Our DFT code, HSE06 single point with band energies (10 atoms, 48 k-points, bands at 1 k-point): 2.4 min on 16 vCPUs (Intel Xeon).", "Our DFT code, r²SCAN single point with band energies (10 atoms, 80 k-points, bands at 4 k-points): 21 s on 4 vCPUs (Intel Xeon).", "Our DFT code, r²SCAN DFPT Γ-point phonons, permittivity and Born charges with their ground state (10 atoms, 80 k-points, further k-points of its own for the field's response): 56 s on 16 vCPUs (AMD EPYC).", "pydefect, finite-size charge corrections, 12 runs: 2 to 3 s each on 4 vCPUs, summing to 25 s.", "Its runs, timed or not, include those on the perfect crystal, and the semilocal search for the defect's structures."]}}